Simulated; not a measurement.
{"formula": "LiReO4", "space_group": "P-1", "property": "spin–orbit splittings at the band edges", "method": {"name": "r²SCAN with spin–orbit coupling", "program": "dft", "known_error": "In our tests on 11 semiconductors with no atom heavier than tellurium, r²SCAN's split-off energies were typically 5% under the measured ones (in Carrier and Wei, arXiv:cond-mat/0403409), while its gaps are usually too narrow, and its spin splittings have had only one test against measurement (Sakano et al., arXiv:1205.3005)."}, "notes": ["The bands, and so the gap, were made self-consistent with spin–orbit coupling, with no atom moved.", "The crystal has an inversion, which with time reversal keeps every level twofold, so no band's spins are split.", "Coordinates of k are in the reciprocal axes of the conventional cell.", "The remaining notes are on the crystal's structure and ground state.", "The gap in r²SCAN is typically 20 to 30% too narrow, by our tests."], "values": {"r²SCAN_gap_without_the_coupling_eV": 4.64, "r²SCAN_gap_with_the_coupling_eV": 4.61, "valence_top_at": "near k = (−0.5, 0.38, 0.21)", "conduction_bottom_at": "zone-boundary point k = (0.5, −0.5, 0)", "valence_spin_splitting_meV": 0, "valence_spin_splitting_coefficient_α_eV_Å": 0, "conduction_spin_splitting_meV": 0, "conduction_spin_splitting_coefficient_α_eV_Å": 0}, "structure": {"cell": {"a": 6.907, "b": 8.411, "c": 9.675, "alpha": 96.77, "beta": 106.96, "gamma": 101.44}, "sites": [["Li", "2i", 0.0345, 0.1187, 0.2858], ["Li", "2i", 0.2547, 0.6986, 0.9104], ["Li", "2i", 0.4648, 0.3091, 0.509], ["Re", "2i", 0.0243, 0.2937, 0.6219], ["Re", "2i", 0.2973, 0.4046, 0.1598], ["Re", "2i", 0.4946, 0.0074, 0.2441], ["O", "2i", 0.0181, 0.1198, 0.7011], ["O", "2i", 0.0576, 0.279, 0.147], ["O", "2i", 0.1376, 0.2767, 0.4837], ["O", "2i", 0.1606, 0.4673, 0.7541], ["O", "2i", 0.2279, 0.6916, 0.4559], ["O", "2i", 0.2513, 0.5687, 0.0766], ["O", "2i", 0.2707, 0.8728, 0.7574], ["O", "2i", 0.344, 0.9103, 0.0691], ["O", "2i", 0.3582, 0.1296, 0.3173], ["O", "2i", 0.4296, 0.297, 0.0719], ["O", "2i", 0.4457, 0.478, 0.3431], ["O", "2i", 0.4544, 0.1394, 0.6504]], "relaxed_in": "r²SCAN", "starting_structure": "a measured one from the Crystallography Open Database"}, "ground_state": {"method": "r²SCAN", "program": "dft", "energy_above_hull_meV_per_atom": 0, "magnetic_order": "none"}, "notes_on_the_results": {"notes": ["Without the coupling, neither edge is a threefold level that lies clear of the other bands, so no split-off energy is given."]}, "run_times": {"this_property": ["r²SCAN+SOC single point with band energies (36 atoms, 24 k-points, with a search for the band edges over many further k-points): 39 s on 16 vCPUs (AMD EPYC)."]}}